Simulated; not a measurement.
{"formula": "KBH4", "space_group": "P4_2/nmc", "property": "point defect", "of": {"defect": "Ca on K's site"}, "method": {"name": "r²SCAN supercell at one k-point, searched from several starting structures in PBEsol, corrected for its size, and set against HSE06's band edges", "program": "VASP 6.6.1, with our DFT code for the band edges and the permittivity, and pydefect 0.10.1 for the correction"}, "notes": ["Charges from +1 to −3 were calculated, in a supercell of 96 atoms whose images lie 11.4 Å apart. There, at one mean-value k-point, away from Γ, VASP relaxed 21 defect structures with PBEsol, and then, with r²SCAN, the best at each charge that the defect held. A relaxation stops, often at its first step in the second functional, once it is predicted to gain under 4 meV more in the first or 8 meV in the second, and that gain is counted. One that runs out of steps may have up to 50 meV left. The size correction (after Kumagai and Oba) uses a static permittivity of 4.2 to 4.6 by axis.", "The remaining notes are on the crystal's structure and ground state.", "The gap in r²SCAN is typically 20 to 30% too narrow, by our tests."], "caution": "Some of these results are doubtful; see the notes after them.", "structure": {"origin_choice": 2, "cell": {"a": 4.676, "c": 6.555}, "sites": [["K", "2a", 0.75, 0.25, 0.75], ["B", "2b", 0.75, 0.25, 0.25], ["H", "8g", 0.25, 0.5362, 0.6423]], "relaxed_in": "r²SCAN", "starting_structure": "a measured one, of the deuterated compound, from the Crystallography Open Database"}, "values": {"host_band_gap_eV": 7.4, "stable_charges": [1, 0], "further_charges_may_be_stable": true, "transition_levels": [{"charges": "+1/0", "above_valence_band_eV": 5.84, "below_conduction_band_eV": 1.56, "kind": "electron localised at the defect"}], "formation_energy_with_fermi_level_at_valence_band_top_eV": {"+1": -3.41, "0": 2.43}, "formation_energy_with_fermi_level_in_mid_gap_eV": 0.29, "growth_for_these_energies": {"chemical_potentials_from_elements_at_0_K_eV": {"Ca": -1.46, "K": 0.0}, "in_equilibrium_with": ["elemental K", "solid CaB₆ from the Materials Project", "solid KB₃H from our own calculations"]}, "unpaired_electrons": {"+1": 0, "0": 1}, "capture_of_a_carrier": {"charge_before": 0, "captures": "hole", "zero_phonon_line_eV": 5.84, "relaxation_energy_eV": 0.68, "mean_phonon_energy_meV": 80, "huang_rhys_factor": 8.5, "classical_barrier_to_nonradiative_capture_eV": 9.77, "emission_peak_if_radiative_eV": 5.16, "emission_width_at_300_K_eV": 0.58}}, "ground_state": {"method": "r²SCAN", "program": "our DFT code", "energy_above_hull_meV_per_atom": 0, "magnetic_order": "none"}, "notes_on_the_results": {"notes": ["Aligned by the mean electrostatic potential, HSE06's valence-band top lies 0.56 eV below r²SCAN's, and its conduction-band bottom 0.30 eV above r²SCAN's, whose gap is 6.54 eV with the supercell's settings. Unless it is said below, a deep level stays put while those edges move, so its depth changes by that edge's shift.", "At the level (+1/0) the electron is localised on a single Ca (one with 12 H neighbours). Its energy is taken from the orbital that it fills, in the distorted cell with that orbital empty, since r²SCAN would spread it out, and moves with the conduction-band bottom from r²SCAN to HSE06. It isn't known whether the defect can turn negative, since no starting structure put a second electron into the first one's distortion.", "At a charge of +1, it has 12 H at 2.43 to 2.51 Å and 6 B at 2.93 to 3.01 Å, where K had 12 H at 2.76 to 2.79 Å and 6 B at 3.28 to 3.31 Å. At a charge of 0 the defect has the localised electron. 73% of its orbital is on one Ca. The Ca's 12 bonds to H, of 2.43 to 2.51 Å, lengthen by between 0.07 and 0.12 Å.", "By these energies the crystal can't form from H₂ at 1000 K and 1 bar (−0.71 eV for H), so the growth that needs the least of that gas is taken, whether or not it is the best.", "At a charge of 0 the defect can capture a hole from the valence-band top, which frees 5.84 eV. The atoms then move, by 1.7 amu^½ Å in mass-weighted distance, and give 0.68 eV to phonons, so the emission peaks at 5.16 eV. Of that relaxation, 0.43 eV is the correction for the cell's size, mostly for the ions' polarisation beyond it. The motion and its forces are only those within the cell. By the forces that set off that motion, the phonons' mean energy is 80 meV, and so the Huang–Rhys factor is 8.5. That makes the band 0.55 eV wide at half its height in the cold, and 0.58 eV at 300 K. The two states' parabolas cross 9.8 eV up, which is the classical barrier to capture without light. Any error in HSE06's gap passes into these energies. Stiff modes rule the phonons' mean energy, so the Huang–Rhys factor is a lower bound. The hole is taken from its band's edge, though by this method it first traps itself in this crystal, by 1.51 eV, which would lower the zero-phonon line by as much. In our tests in GaN, this method's emission peaks were 0.15 to 0.9 eV too low.", "At a charge of −1 the extra electrons spread widely from each of the search's usual starting structures that settled in PBEsol, whose conduction band lies too low. So four distorted starting structures were relaxed again at a k-point where that band lies 0.42 eV higher. None gave a settled structure with those electrons localised in the gap. A DX centre isn't ruled out.", "With the Fermi level less than 3.41 eV above the valence-band top its energy is below zero, so it would form until it had pushed the Fermi level back.", "Only the nearest neighbours are listed, so longer bonds may be left out. HSE06 often makes so wide a gap too narrow, by a few tenths of an eV or, in the widest, by over 2 eV, so levels may lie further from one edge or both than is given, and one just inside the true gap may be missed. The edges' error also passes into the formation energies of charged states, and of those with a shallow or localised carrier."], "on_the_method": {"known_error": "Twenty donors' levels were 0.15 eV from measured ones on average, but the seven deeper than 0.1 eV were 0.4 off and the worst 1.4; formation energies were 0.5 eV off for Schottky and Frenkel pairs, nearly all in halides, and a like calculation of neutral oxygen vacancies was 0.8 eV off."}}, "run_times": {"this_property": ["Our DFT code, r²SCAN single point (12 atoms, 64 k-points): 6 s on 4 vCPUs (AMD EPYC).", "Our DFT code, HSE06 single point with band energies (12 atoms, 32 k-points, bands at 2 k-points): 12 s on 16 vCPUs (AMD EPYC).", "Our DFT code, r²SCAN single point with band energies (12 atoms, 180 k-points, bands at 4 k-points): 8 s on 4 vCPUs (AMD EPYC).", "Our DFT code, r²SCAN DFPT Γ-point phonons, permittivity and Born charges with their ground state (12 atoms, 64 k-points, further k-points of its own for the field's response): 12 s on 16 vCPUs (AMD EPYC).", "pydefect, finite-size charge corrections, 29 runs: 2 to 4 s each on 4 vCPUs, summing to 74 s.", "Its runs, timed or not, include those on the perfect crystal, and any on an element, but not those behind its hull of competing phases."]}}